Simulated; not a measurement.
{"formula": "CsK2Sb2Br9", "space_group": "P-3m1", "property": "effective masses", "method": {"name": "r²SCAN+rVV10 without spin–orbit coupling or phonons, as the bare bands' conductivity masses, averaged over each edge's carriers at 300 K", "program": "The DFT code and BoltzTraP2 26.3.1", "known_error": "In our tests against HSE06 with spin–orbit coupling, r²SCAN's mean masses were 8% off for the electrons of 12 semiconductors and 13% off for the holes of nine, which were mostly too light."}, "notes": ["A carrier's mass is the harmonic mean over directions.", "The distance to the next band is the least at one k-point, among the states within 0.1 eV of the edge.", "Spin–orbit coupling on its heavy atoms can change the masses markedly.", "Coordinates of k are in the reciprocal axes of the conventional cell.", "The remaining notes are on the crystal's structure and ground state.", "The gap of a halide in r²SCAN+rVV10 is typically 25 to 35% too narrow, by our tests.", "With spin–orbit coupling a gap in r²SCAN+rVV10 is usually too narrow, so it needn't be nearer the real one than the gap without."], "structure": {"cell": {"a": 7.762, "c": 9.549}, "sites": [["Cs", "1a", 0, 0, 0], ["K", "2d", "1/3", "2/3", 0.3452], ["Sb", "2d", "1/3", "2/3", 0.8076], ["Br", "3e", 0.5, 0, 0], ["Br", "6i", 0.1675, 0.8325, 0.655]], "relaxed_in": "r²SCAN+rVV10", "starting_structure": "a calculated one, made by putting other elements into a structure from the Materials Project or the Crystallography Open Database and relaxing it with the learned potential PET-OMat"}, "values": {"electron_mass_mₑ": 0.43, "electron_masses_by_direction_mₑ": {"in the ab plane": 0.46, "along c": 0.37}, "electron_density_of_states_mass_mₑ": 1.5, "effective_density_of_conduction_states_at_300_K_per_cm3": 4.4e+19, "conduction_bottom_at": "near k = (0, 0.24, 0.36)", "distance_to_the_next_conduction_band_eV": 0.1, "hole_mass_mₑ": 0.74, "hole_masses_by_direction_mₑ": {"in the ab plane": 1.9, "along c": 0.34}, "hole_density_of_states_mass_mₑ": 1.4, "effective_density_of_valence_states_at_300_K_per_cm3": 4e+19, "valence_top_at": "Γ", "distance_to_the_next_valence_band_eV": 1.4}, "ground_state": {"method": "r²SCAN+rVV10", "program": "dft", "energy_above_hull_meV_per_atom": 32, "magnetic_order": "none"}, "notes_on_the_results": {"notes": ["The conduction band comes within 0.02 eV of its bottom at Γ too."]}, "run_times": {"this_property": ["r²SCAN+rVV10 single point with band energies, 5 runs (14 atoms, 18 k-points): from 13 s (bands at 128 k-points) to 33 s (bands at 320 k-points) on 16 vCPUs, summing to 1.7 min.", "r²SCAN+rVV10 single point with band energies, 2 runs (14 atoms, 18 k-points): 15 s (bands at 1 k-point) and 20 s (bands at 16 k-points) on 4 vCPUs (Intel Xeon).", "BoltzTraP2, band interpolation and Boltzmann transport (14 atoms, 4 bands, 361 irreducible k-points): 18 s on 4 vCPUs (AMD EPYC).", "Together these used 30 vCPU-minutes."]}}